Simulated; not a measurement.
{"formula": "Sr2Ti2As2OF2", "space_group": "I4/mmm", "property": "refractive index and optical absorption", "method": {"name": "r²SCAN by independent particles, moved to HSE06's gap, without excitons, local fields, phonons or spin–orbit coupling", "program": "dft", "known_error": "We have no test on magnets, and in our tests on 54 other crystals with direct gaps over 1.2 eV, it missed the refractive index measured below the gap by 3% on average."}, "notes": ["In a magnet one shift for all transitions is crude, and those within an ion's own shell, which colour many such crystals, are missing. Its magnetic order, with its orbitals, has less symmetry than the given structure, and so adds to any difference between polarisations. Domains, or warmth, would average that part out.", "HSE06 can hold up moments and open a false gap in a compound that is really a metal, as many with one d electron or a mixed valence are.", "The onsets share the error of HSE06's gap. In our tests on seven magnetic oxides of Ti or V, HSE06's gap was 0.9 to 2.2 eV wider than the measured one.", "The remaining notes are on the crystal's structure and ground state.", "r²SCAN can choose the wrong magnetic order, or give one to a crystal that really has none."], "caution": "Some of these results are doubtful; see the notes after them.", "values": {"refractive_index_at_long_wavelengths": 4.24, "electronic_permittivity": 17.9, "refractive_index_at_589_nm": 2.75, "refractive_index_at_589_nm_by_polarisation": {"across c": 2.76, "along c": 2.85}, "birefringence_at_long_wavelengths": 2.255, "birefringence_at_589_nm": 0.086, "abbe_number": null, "onset_of_direct_absorption_at_1_per_μm_eV": 0.69, "onset_above_band_gap_eV": 0.17, "onset_of_direct_absorption_at_10_per_μm_eV": 0.75, "direct_absorption_at_589_nm_per_μm": 21, "efficiency_of_an_ideal_solar_cell_0.5_μm_thick_by_direct_absorption_percent": 14.6}, "structure": {"cell": {"a": 4.048, "c": 19.505}, "sites": [["Sr", "4e", 0, 0, 0.1774], ["Ti", "4c", 0, 0.5, 0], ["As", "4e", 0, 0, 0.4081], ["O", "2a", 0, 0, 0], ["F", "4d", 0, 0.5, 0.25]], "relaxed_in": "r²SCAN", "starting_structure": "a calculated one from the Materials Project"}, "ground_state": {"method": "r²SCAN", "program": "dft", "energy_above_hull_meV_per_atom": 0, "magnetic_order": "antiferromagnetic"}, "notes_on_the_results": {"notes": ["Every transition is moved up by 0.30 eV, which makes the least direct gap 0.69 eV, as in HSE06. The band gap in HSE06 is 0.52 eV, and without phonons nothing is absorbed between the two.", "The transition across r²SCAN's least direct gap is weak: its Kane energy 2|p|²/m is 0.07 eV, as a mean over polarisations (0.11 across c and 0.00 along c). That is summed over the 2 transitions within about 0.03 eV of the lowest. The first transition at that point whose mean Kane energy is 1 eV or more lies 0.48 eV higher. But absorption is strong just above that gap, so the transition across the least direct gap doesn't describe the edge.", "Some polarisation reaches 1 per μm at 0.69 eV, and at 1.54 eV all of them do, a spread of 0.85 eV. By axis, it is first reached at 0.69 eV across c and 1.54 eV along c.", "Up to 8 eV, the mean ε₂, smoothed, has 5 peaks, of which the lowest in energy and the most prominent are 30 at 0.9 eV, 8.2 at 3.4 eV, 8.1 at 4.7 eV and 6.3 at 6.7 eV.", "Light of 589 nm lies above the direct gap, so the index there is the real part of a complex one, which we haven't tested and which can change fast with the wavelength. The mean index rises by 0.6725 from 656 to 486 nm, for an Abbe number of 2.6, which doesn't count, since the crystal absorbs at or near those wavelengths.", "Sunlight (AM1.5G) offers 66.1 mA/cm² above the band gap of 0.52 eV, of which a film 500 nm thick on a mirror, with no reflection at its front, absorbs 60.8. With only the radiative loss of a perfect absorber with that gap, a film's efficiency would be 14.6%.", "Where absorption is strong near so narrow a direct gap, a small error in that gap changes the index greatly, even at long wavelengths. So the index, the permittivity and any birefringence may be far off.", "The remaining notes are on the crystal's structure and ground state.", "In its magnetic order, a distortion shifts atoms by up to 0.03 Å, which is averaged out in the structure that is given.", "Without a U, the gap in r²SCAN of a compound with moments on an open d shell can be several times too narrow."]}, "run_times": {"this_property": ["HSE06 single point with band energies, 4 runs (36 atoms, 12 k-points, spin-polarised): from 5.3 min (bands at 4 k-points) to 18 min (bands at 10 k-points) on 32 vCPUs (AMD EPYC), summing to 41 min.", "PBEsol+U single point, 2 runs (36 atoms, 9 k-points, spin-polarised): 18 to 26 s each on 4 vCPUs (AMD EPYC).", "PBEsol+U search for the lowest filling of the orbitals (36 atoms, 9 k-points, spin-polarised, light settings): 3.4 min on 16 vCPUs (AMD EPYC).", "r²SCAN single point with independent-particle optics, 2 runs (36 atoms, 98 k-points, spin-polarised): 56 s (1 k-point for the optics, 123 empty bands) and 89 min (207 empty bands) on 16 vCPUs (AMD EPYC).", "Together these used 47 vCPU-hours."]}}